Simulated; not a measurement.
{"formula": "Ag2VO2(AsO4)", "space_group": "P-1", "property": "point defect", "of": {"defect": "V vacancy"}, "method": {"name": "DD-RSH-CAM supercell at one k-point, with the atoms held where r²SCAN left them after a search in PBEsol, and corrected for its size", "program": "VASP 6.6.1, with our DFT code for the band gap and the permittivities, and pydefect 0.10.1 for the correction"}, "notes": ["Charges from +3 to −5 were calculated, in a supercell of 100 atoms whose images lie 9.8 Å apart. There, at one mean-value k-point, away from Γ, VASP relaxed 74 defect structures with PBEsol, and then, with r²SCAN, the best at each charge that the defect held. A relaxation stops, often at its first step in the second functional, once it is predicted to gain under 4 meV more in the first or 8 meV in the second, and that gain is counted. One that runs out of steps may have up to 50 meV left. The size correction (after Kumagai and Oba) uses a static permittivity of 9 to 27 by axis.", "The remaining notes are on the crystal's structure and ground state.", "r²SCAN puts Cu's and Ag's filled d levels too high, so such a compound's gap is typically 0.8 to 1.5 eV too narrow, and can close."], "caution": "Some of these results are doubtful; see the notes after them.", "structure": {"cell": {"a": 6.424, "b": 6.376, "c": 7.098, "alpha": 92.69, "beta": 115.85, "gamma": 89.47}, "sites": [["Ag", "2i", 0.1098, 0.3851, 0.2106], ["Ag", "2i", 0.3136, 0.5956, 0.6514], ["V", "2i", 0.1196, 0.08, 0.7296], ["As", "2i", 0.3461, 0.8504, 0.1906], ["O", "2i", 0.0022, 0.7952, 0.4999], ["O", "2i", 0.1653, 0.9966, 0.2579], ["O", "2i", 0.2103, 0.2685, 0.9083], ["O", "2i", 0.2259, 0.8114, 0.926], ["O", "2i", 0.3963, 0.6191, 0.3075], ["O", "2i", 0.4075, 0.0053, 0.7201]], "relaxed_in": "r²SCAN", "starting_structure": "a calculated one from the Materials Project"}, "values": {"stable_charges": null, "transition_levels": null}, "ground_state": {"method": "r²SCAN", "program": "our DFT code", "energy_above_hull_meV_per_atom": 1, "magnetic_order": "none"}, "notes_on_the_results": {"notes": ["VASP then ran DD-RSH-CAM on ten of the defect's structures and on the perfect cell, with the atoms held. Those are the states that were stable in r²SCAN or might become so, and the hybrid hasn't tested any other charge. The valence-band top is the perfect cell's highest level, moved by r²SCAN's step from its k-point to the true top, and the gap of 4.2 eV is DD-RSH-CAM's by our DFT code. DD-RSH-CAM's share of exact exchange falls from 100% at short range to 21% at long range, which is the inverse of the crystal's electronic permittivity, and is half way between at 0.3 Å. Where a band edge is made of d levels whose shell isn't full, DD-RSH-CAM's gap can be far too wide: by 1 to 3 eV in the monoxides from MnO to NiO (Liu et al., 2020, J. Phys.: Condens. Matter 32, 015502). In our tests it is 0.7 eV too wide in TiO₂, whose shell is empty, and in LiCoO₂, whose cobalt has no moment, it is 6.5 eV where HSE06 gives 4.2.", "Its levels in DD-RSH-CAM aren't settled, since at a charge of +2 a carrier has a wide orbital, which in so small a cell gains up to 0.3 eV too much by exchange with itself.", "Counting from the valence-band top, the study from r²SCAN's energies, in HSE06's gap of 2.9 eV, has (+1/0) at 0.09 eV; (0/−1) at 1.31 eV; (−1/−3) at 2.00 eV; (−3/−4) at 2.04 eV; (−4/−5) at 2.33 eV. That puts (+1/0) 2.81 eV, (0/−1) 1.60 eV, (−1/−3) 0.90 eV, (−3/−4) 0.87 eV and (−4/−5) 0.57 eV below HSE06's conduction-band bottom.", "These further numbers aren't settled. By DD-RSH-CAM's own states, at +3, +2, +1, 0, −1, −2, −3, −4 and −5, (+2/0) lies 0.48 eV above the valence-band top, (0/−1) lies 1.05 eV above the valence-band top, (−1/−4) lies 1.17 eV below the conduction-band bottom and (−4/−5) lies 0.78 eV below the conduction-band bottom. The energy of so spread a hole depends on the cell. At its one k-point, the perfect crystal's highest filled level lies 0.03 eV below the valence-band top, and the hole gains up to 0.34 eV by exchange with itself.", "The remaining notes are on the crystal's structure and ground state.", "The crystal's relaxation moved far from the starting structure."], "on_the_method": {"known_error": "This sort of defect wasn't checked systematically, but donors' levels deeper than 0.1 eV were 0.4 eV from measured ones on average, and anion vacancies' 0.2 eV."}}, "run_times": {"this_property": ["Our DFT code, r²SCAN DFPT permittivity and Born charges with their ground state (20 atoms, 72 k-points, further k-points of its own for the field's response): 48 s on 16 vCPUs (AMD EPYC).", "Our DFT code, RPA@r²SCAN dielectric matrix at one q-point with its ground state (20 atoms, 4 k-points, 1,090 empty bands, 150 eV screening cutoff): 27 s on 16 vCPUs (AMD EPYC).", "Our DFT code, DD-RSH-CAM single point (20 atoms, 36 k-points): 1.7 min on 16 vCPUs (AMD EPYC).", "Our DFT code, DD-RSH-CAM's screened stand-in single point with band energies (20 atoms, 36 k-points, bands at 8 k-points): 4.8 min on 16 vCPUs (AMD EPYC).", "Our DFT code, r²SCAN single point (20 atoms, 36 k-points): 11 s on 4 vCPUs (AMD EPYC).", "Our DFT code, HSE06 single point with band energies (20 atoms, 36 k-points, bands at 8 k-points): 3.4 min on 16 vCPUs (AMD EPYC).", "Our DFT code, r²SCAN single point with band energies (20 atoms, 72 k-points, bands at 4 k-points): 10 s on 16 vCPUs (AMD EPYC).", "Our DFT code, r²SCAN DFPT Γ-point phonons, permittivity and Born charges with their ground state (20 atoms, 72 k-points, further k-points of its own for the field's response): 2.2 min on 16 vCPUs (AMD EPYC).", "Our DFT code, r²SCAN DFPT Γ-point phonons with their ground state (20 atoms, 240 k-points): 4.2 min on 16 vCPUs (AMD EPYC).", "pydefect, finite-size charge corrections, 102 runs: 2 to 15 s each on 4 vCPUs (AMD EPYC), summing to 5.4 min.", "Its runs, timed or not, include those on the perfect crystal, and the semilocal search for the defect's structures."]}}